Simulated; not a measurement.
{"formula": "LiHoAuAl", "space_group": "F-43m", "property": "relaxed structure and formation energy", "method": {"name": "r²SCAN", "program": "our DFT code", "known_error": "On compounds of trivalent lanthanides with 4f in the core in our tests, it missed measured volumes by 1.5% and five formation enthalpies by 0.1 eV per atom on average. Its competing phases and elements may have used any of our builds. Put on one zero, their energies agreed within 0.13 meV per atom in nine of ten, but about one magnetic run in fifty ended in another state."}, "notes": ["A learned potential took the relaxation's first steps, and DFT finished it. No distortion of lower symmetry was looked for, except any that an order of spins or orbitals brings, so the crystal may be unstable against one.", "The values with spin–orbit coupling rest on a further run, with no atom moved. All the others leave it out.", "The hull is built from a list of measured and predicted phases of these elements, in the same method. Most of those were relaxed by a learned potential and then loosely by DFT, which in a few left the potential's cell as it was.", "Our list of phases has no other structure of this formula, so none was compared.", "Ho is calculated as trivalent, with its 4f electrons held in the core, so their moment and levels are left out. Its PAW file is pslibrary's, regenerated with an added f projector that was set by agreement with VASP.", "Holding 4f in the core leaves false steps in formation energy from one lanthanide to the next. The energy above the hull mostly cancels these steps. A frozen 4f shell overstates the lanthanides' contraction. In our r²SCAN tests against measured cells, insulators' volumes were typically 2% too large with Pr or Nd and 1 to 2% too small with Dy to Tm, against 0.5% too large with Y, La or Lu.", "In an intermetallic compound, boride, carbide or silicide of a transition metal, the gap in r²SCAN can be too wide as well as too narrow.", "Its values with spin–orbit coupling are our DFT code's without it, plus the changes that VASP finds in r²SCAN, since our DFT code can't add it with our PAW files that hold 4f electrons in the core."], "caution": "Some of these results are doubtful; see the notes after them.", "values": {"formation_energy_eV_per_atom": -0.69, "energy_above_hull_meV_per_atom": 0, "band_gap_eV": 0.37, "gap_is_direct": false, "least_direct_gap_eV": 1.27, "density_g_per_cm3": 9.07, "volume_Å3_per_atom": 18.13, "magnetic_order_without_4f_moments": "none", "formation_energy_with_spin_orbit_eV_per_atom": -0.694, "band_gap_with_spin_orbit_eV": 0.37, "least_direct_gap_with_spin_orbit_eV": 1.21, "dimensions_of_bonding": 3, "is_polar": false, "nearest_neighbours_Å": {"Ho–Au": 2.87, "Li–Al": 2.87}, "neighbours": {"Li": "4 Al at 2.87 Å, 4 Ho at 2.87 Å and 6 Au at 3.31 Å", "Ho": "4 Au at 2.87 Å, 4 Li at 2.87 Å and 6 Al at 3.31 Å", "Au": "4 Ho at 2.87 Å, 4 Al at 2.87 Å and 6 Li at 3.31 Å", "Al": "4 Li at 2.87 Å, 4 Au at 2.87 Å and 6 Ho at 3.31 Å"}, "lowest_mixture_of_other_formulas": [{"formula": "HoAuAl", "space_group": "Pnma", "share_of_atoms": 0.434, "formation_energy_eV_per_atom": -0.89, "structure_is_from": "the Materials Project"}, {"formula": "Li15Au4", "space_group": "I-43d", "share_of_atoms": 0.25, "formation_energy_eV_per_atom": -0.34, "structure_is_from": "the Materials Project"}, {"formula": "HoAl2", "space_group": "Fd-3m", "share_of_atoms": 0.158, "formation_energy_eV_per_atom": -0.586, "structure_is_from": "the Materials Project"}, {"formula": "LiHoAu", "space_group": "P-62m", "share_of_atoms": 0.158, "formation_energy_eV_per_atom": -0.671, "structure_is_from": "Alexandria"}], "energy_above_that_mixture_meV_per_atom": -20}, "structure": {"cell": {"a": 6.619}, "sites": [["Li", "4a", 0, 0, 0], ["Ho", "4c", 0.25, 0.25, 0.25], ["Au", "4b", 0.5, 0.5, 0.5], ["Al", "4d", 0.75, 0.75, 0.75]], "relaxed_in": "r²SCAN", "before_relaxation": {"source": "a calculated one from the Alexandria database", "space_group": "F-43m", "cell": {"a": 6.668}, "sites": [["Li", "4a", 0, 0, 0], ["Ho", "4c", 0.25, 0.25, 0.25], ["Au", "4b", 0.5, 0.5, 0.5], ["Al", "4d", 0.75, 0.75, 0.75]]}}, "notes_on_the_results": {"notes": ["With a gap as narrow as this crystal's, r²SCAN can put the wrong valley lowest, as it does in Ge.", "The formation energy is relative to bcc Li, hcp Ho (taken without spin, though weak 5d moments would lower that metal by about 20 meV per atom in r²SCAN with 4f frozen), fcc Au and fcc Al.", "No moments survive from a start with parallel spins.", "The band gap is indirect, from a point near k = (0.31, 0.31, 0) to X. The least direct gap lies at X. Here k is in the reciprocal axes of the conventional cell.", "In VASP's r²SCAN, the gap with spin–orbit coupling is 0.35 eV, against 0.36 eV without it."]}, "run_times": {"relaxation_and_ground_state": ["The learned potential PET-OMat, first guess at the structure, which DFT may not use (4 atoms): 11 s on 4 vCPUs (AMD EPYC).", "Our DFT code, r²SCAN single point, 4 runs (4 atoms): from 6 s (6×6×6 k-mesh, light settings) to 8 s (5×5×5 k-mesh, spin-polarised) on 4 vCPUs (Intel Xeon), summing to 28 s.", "Our DFT code, r²SCAN relaxation (4 atoms, 6×6×6 k-mesh, 4 steps): 10 s on 4 vCPUs (Intel Xeon).", "Our DFT code, r²SCAN single point with band energies, 2 runs (4 atoms, 7×7×7 k-mesh): 7 s (bands at 12 k-points) and 12 s (bands at 73 k-points) on 4 vCPUs (Intel Xeon)."]}}